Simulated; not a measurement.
{"formula": "CoPt2Ge4", "space_group": "C2/m", "property": "magnetic ground state among collinear orders", "method": {"name": "r²SCAN", "program": "dft", "known_error": "On metals of V to Ni other than oxides and halides in our tests, it told rightly whether a magnet has a net moment or is an antiferromagnet in 82 of 96, made strong magnets' net moments 14% too large on average, and gave moments to 13 of 22 that have no magnetic order. Its competing phases and elements may have used any of our builds. Put on one zero, their energies agreed within 0.13 meV per atom in nine of ten, but about one magnetic run in fifty ended in another state."}, "notes": ["The moments are spins alone, and a site's is that within a sphere whose radius is about 0.4 of its atom's shortest bond.", "The values with spin–orbit coupling rest on a further run, with no atom moved and the spins started along c. All the others leave it out.", "r²SCAN puts the magnetic metals Cr, Fe and Co too low in energy beside many of their compounds, so one that has been made can seem unstable, most of all where that element is among its competing phases.", "Plain r²SCAN's moments in the antiferromagnetic metals that we tested were about right where the measured ones are large, but 1 to 2 μB too high where those are about 2 μB or less. Plain r²SCAN also gives moments, small or large, to many metals that have no magnetic order."], "caution": "Some of these results are doubtful; see the notes after them.", "structure": {"cell": {"a": 12.072, "b": 3.339, "c": 6.236, "beta": 116.89}, "sites": [["Co", "2a", 0, 0, 0], ["Pt", "4i", 0.2584, 0, 0.3035], ["Ge", "4i", 0.0815, 0, 0.428], ["Ge", "4i", 0.3651, 0, 0.0395]], "relaxed_in": "r²SCAN", "starting_structure": "a calculated one from the Alexandria database"}, "values": {"magnetic_order": "antiferromagnetic", "kind_of_order_is_decided_in_this_method": true, "net_moment_μB_per_formula_unit": 0.0, "site_moments_μB": {"Co": [0.87, -0.87]}, "with_spin_orbit": {"sizes_of_spin_moments_μB": {"Co": 0.88}}, "without_it_on_the_same_k_points": {"sizes_of_spin_moments_μB": {"Co": 0.88}}, "list_of_orders": [{"order": "the ground state's order (spins opposed in none of the Co–Co pairs at 3.39 Å, all at 6.19 Å and none at 6.23 Å)", "energy_meV_per_magnetic_atom": -17.3}, {"order": "spins opposed in half of the Co–Co pairs at 3.39 Å, all at 6.19 Å and 1/4 at 6.23 Å (0.6 μB on Co)", "energy_meV_per_magnetic_atom": -11.2}, {"order": "parallel spins", "energy_meV_per_magnetic_atom": -2.8}, {"order": "spins opposed in all of the Co–Co pairs at 3.39 Å, none at 6.19 Å and half at 6.23 Å (0.3 μB on Co)", "energy_meV_per_magnetic_atom": -1.4}, {"order": "no moments", "energy_meV_per_magnetic_atom": 0}]}, "ground_state": {"method": "r²SCAN", "program": "dft", "energy_above_hull_meV_per_atom": 51}, "notes_on_the_results": {"notes": ["By their coarse meshes of k-points, the list's energies can be several meV off.", "Spins are parallel out to 3.34 Å, and opposed in all of the Co–Co pairs at 6.24 Å and in none at 6.26 Å. The spins form alternating (001) layers, 5.6 Å apart.", "This is the lowest state found from nine collinear starts. The list's distances and energies, per Co, are from rougher runs with fewer k-points, on the structure to which parallel spins first relaxed. With the two compared states relaxed and with the full k-points, this state lies 17.8 meV per Co below parallel spins. The list leaves out further states, from +2.1 up.", "Parallel spins gain 15.6 meV per Co over the state without moments, to which they first led, when they are relaxed from the opposed order's symmetrised structure and larger moments. That shifts atoms by up to 0.04 Å, and the gain includes any tilts or other moves that come with it. The comparison of the orders is with that state."]}}